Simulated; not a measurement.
{"formula": "(ClF)(Cl2)2", "space_group": "Cm", "property": "band gap", "method": {"name": "HSE06, without phonons or spin–orbit coupling, but for the values that name the coupling", "program": "dft", "known_error": ""}, "notes": ["HSE06's band edges were sought on its k-mesh, at points where the ground state's bands lie at or near their edges, and where its own levels pointed to a narrower gap. So a place that symmetry doesn't fix is usually taken from those bands, and is only rough.", "Coordinates of k are in the reciprocal axes of the conventional cell."], "values": {"band_gap_eV": 3.89, "gap_type": "indirect", "valence_top_at": "near k = (0.76, 0, 0.03)", "conduction_bottom_at": "zone-boundary point k = (0, 0, 0.5)", "least_direct_gap_eV": 4.05, "least_direct_gap_at": "near k = (0.62, 0, 0.13)", "band_gap_with_spin_orbit_eV": 3.89}, "structure": {"cell": {"a": 5.692, "b": 6.673, "c": 8.481, "beta": 104.45}, "sites": [["Cl", "2a", 0, 0, 0], ["Cl", "2a", 0.0063, 0, 0.4862], ["Cl", "2a", 0.2955, 0, 0.6773], ["Cl", "2a", 0.3388, 0, 0.2706], ["Cl", "2a", 0.6218, 0, 0.1628], ["F", "2a", 0.7916, 0, 0.8204]], "relaxed_in": "r²SCAN+rVV10", "starting_structure": "a calculated one from the Alexandria database"}, "ground_state": {"method": "r²SCAN+rVV10", "program": "dft", "energy_above_hull_meV_per_atom": 50, "band_gap_eV": 2.66, "magnetic_order": "none"}, "notes_on_the_results": {"notes": ["Spin–orbit coupling doesn't change the gap in r²SCAN on this structure, and so is taken not to change HSE06's."]}, "run_times": {"this_property": ["HSE06 single point with band energies (6 atoms, 60 k-points, bands at 5 k-points): 18 s on 16 vCPUs (Intel Xeon).", "r²SCAN single point, 2 runs (6 atoms): 7 s (60 k-points) and 16 s (294 k-points) on 4 vCPUs (Intel Xeon).", "r²SCAN single point with band energies, 2 runs (6 atoms, 60 k-points): 9 s (bands at 27 k-points) and 19 s (bands at 119 k-points) on 4 vCPUs (Intel Xeon).", "r²SCAN+SOC single point with band energies (6 atoms, 60 k-points, with a search for the band edges over many further k-points): 27 s on 16 vCPUs (Intel Xeon).", "Together these used 15 vCPU-minutes.", "Of these, the runs added for a study of the band edges with spin–orbit coupling (methods run: r²SCAN, r²SCAN+SOC) used 11 vCPU-minutes.", "A calculation may also rest on runs that weren't added for it."]}}